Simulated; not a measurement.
{"formula": "MgPuI6", "space_group": "P-31m", "property": "relaxed structure and formation energy", "method": {"name": "r²SCAN+rVV10", "program": "dft", "known_error": "On compounds of Pa to Cm in our tests, with or without rVV10, it missed over 50 measured formation enthalpies by 0.07 to 0.08 eV per atom and 147 volumes by 2.2% on average."}, "notes": ["The values with spin–orbit coupling rest on a further run, with no atom moved and the spins started along c. All the others leave it out. With Pa to Cm we haven't tested the coupling's effect on the formation energy against measurement, and it can differ much between functionals and between programs.", "The hull is built from a list of measured and predicted phases of these elements, in the same method. Most of those were relaxed by a learned potential and then loosely by DFT, which in a few left the potential's cell as it was.", "In our tests the cohesive energies of Th to Cm missed by up to 1 eV per atom.", "The density takes Pu's mass number as 244.", "Our list of phases has no other structure of this formula, so none was compared.", "A partly filled 5f shell has several states in r²SCAN, and a calculation can end in one that is up to 0.1 eV per atom above the lowest, with another gap and another ranking of the magnetic orders.", "The moments on plutonium are the spins alone, without the orbital moment, which opposes the spin and is usually as large or larger. The real moments on plutonium, and their order, may be quite different, or they may vanish.", "Plutonium has no stable isotope, so this crystal is radioactive.", "Its gap is called direct or indirect in the zone of the magnetic cell, which is twice as large as the crystal's primitive cell and folds its bands. r²SCAN puts the filled 5f levels of plutonium too high and the empty ones too low, so the real gap may be much wider than r²SCAN's, as it was by 1.5 to 2 eV in our tests of three dioxides.", "Its two gaps alone don't show whether spin–orbit coupling has inverted the bands.", "r²SCAN+rVV10 can choose the wrong magnetic order, or give one to a crystal that really has none."], "caution": "Some of these results are doubtful; see the notes after them.", "structure": {"cell": {"a": 7.189, "c": 7.316}, "sites": [["Mg", "1a", 0, 0, 0], ["Pu", "1b", 0, 0, 0.5], ["I", "6k", 0.3237, 0, 0.2402]], "relaxed_in": "r²SCAN+rVV10", "before_relaxation": {"source": "a calculated one from the Alexandria database", "space_group": "C2/m", "cell": {"a": 7.886, "b": 13.652, "c": 7.297, "beta": 91.5}, "sites": [["Mg", "2a", 0, 0, 0], ["Pu", "2c", 0, 0, 0.5], ["I", "4i", 0.2989, 0, 0.7655], ["I", "8j", 0.149, 0.1494, 0.2469]]}}, "values": {"formation_energy_eV_per_atom": -1.115, "energy_above_hull_meV_per_atom": 50, "cohesive_energy_eV_per_atom": 2.89, "band_gap_eV": 0.34, "gap_is_direct": false, "least_direct_gap_eV": 0.36, "density_g_per_cm3": 5.22, "volume_Å3_per_atom": 40.93, "magnetic_order": "antiferromagnetic", "kind_of_order_is_decided_in_this_method": true, "net_moment_μB_per_formula_unit": 0.0, "formation_energy_with_spin_orbit_eV_per_atom": -1.119, "band_gap_with_spin_orbit_eV": 0.54, "dimensions_of_bonding": 1, "is_polar": false, "nearest_neighbours_Å": {"Mg–I": 2.92, "Pu–I": 3.0}, "neighbours": {"Mg": "6 I at 2.92 Å [MgI₆ octahedron]", "Pu": "6 I at 3.00 Å [PuI₆ octahedron, angles 84 to 96°]", "I": "1 Mg at 2.92 Å and 1 Pu at 3.00 Å"}, "shortest_distances_of_other_pairs_Å": {"Mg–Pu": 3.66}, "lowest_mixture_of_other_formulas": [{"formula": "PuI3", "space_group": "Cmcm", "share_of_atoms": 0.5, "formation_energy_eV_per_atom": -1.414, "structure_is_from": "the Materials Project"}, {"formula": "MgI2", "space_group": "P-3m1", "share_of_atoms": 0.375, "formation_energy_eV_per_atom": -1.223, "structure_is_from": "the Materials Project"}, {"formula": "I2", "share_of_atoms": 0.125}], "energy_above_that_mixture_meV_per_atom": 50}, "notes_on_the_results": {"notes": ["DFT reaches this structure both by itself and after a learned potential has taken the relaxation's first steps. No distortion of lower symmetry was looked for, except any that an order of spins or orbitals brings, so the crystal may be unstable against one.", "The crystal's relaxation began in space group C2/m with 8 atoms in the primitive cell, and ended within 0.03 Å of the higher symmetry of space group P-31m.", "Through its 6 I, Mg shares faces with 2 Pu. Through its 6 I, Pu shares faces with 2 Mg.", "The strongest bonds, judged by their lengths, form chains, and the shortest contact between those is I–I at 4.21 Å.", "The formation energy is relative to hcp Mg, distorted δ-Pu (not its usual form, antiferromagnetic in r²SCAN+rVV10, unlike the real metal) and solid I₂.", "Relaxing the crystal in its magnetic order failed or led to another order, so its structure is not its own minimum."]}, "run_times": {"relaxation_and_ground_state": ["The learned potential PET-OMat, first guess at the structure, which DFT may not use (8 atoms): 10 s on 4 vCPUs (Intel Xeon).", "r²SCAN+rVV10 single point, 4 runs (8 atoms, spin-polarised): from 88 s (4×4×4 k-mesh, light settings) to 2.3 min (36 k-points) on 4 vCPUs (Intel Xeon), summing to 7.5 min.", "r²SCAN+rVV10 single point, 12 runs (spin-polarised): from 25 s (8 atoms, 80 k-points, light settings) to 10 min (16 atoms, 72 k-points) on 16 vCPUs (Intel Xeon), summing to 21 min.", "r²SCAN+rVV10 relaxation, 7 runs (spin-polarised): from 32 s (8 atoms, 32 k-points, 2 steps) to 21 min (16 atoms, 32 k-points, 8 steps) on 16 vCPUs (Intel Xeon), summing to 37 min.", "r²SCAN+rVV10 relaxation (16 atoms, 72 k-points, spin-polarised, 5 steps): 14 min on 32 vCPUs (Intel Xeon).", "r²SCAN+rVV10 relaxation, with its SCF unconverged (16 atoms, 32 k-points, spin-polarised): 5.0 min on 16 vCPUs (Intel Xeon).", "r²SCAN+rVV10 single point with band energies, 4 runs (16 atoms, spin-polarised): from 8.2 min (24 k-points, bands at 14 k-points) to 13 min (72 k-points, bands at 80 k-points) on 16 vCPUs (Intel Xeon), summing to 39 min.", "r²SCAN+rVV10+SOC single point with band energies, 2 runs (16 atoms, 24 k-points): 18 min (bands at 14 k-points) and 41 min (with a search for the band edges over many further k-points) on 16 vCPUs (Intel Xeon).", "Together these used 51 vCPU-hours."]}}